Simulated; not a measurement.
{"subject": "Diffusion of one Pt adatom on bare RuO₂(110)", "series": ["Adatoms on bare RuO₂(110), in which the adatom changes", "Pt adatoms on bare faces of compounds and semiconductors, in which the substrate changes"], "substrate": "The cell has Ru₃₆O₇₂ and one adatom, in 11.25 × 11.25 Å at 112°, and is 24.3 Å high. The slab was cut from the bulk crystal, with 3 trilayers. The lowest is held at the bulk's places. Its lattice constants are r²SCAN+rVV10's. This slab's lowest state is magnetic in r²SCAN+rVV10, and more weakly so in RPBE, which wasn't checked against a measurement. In rev-vdW-DF2 the slab's moments of over 0.3 μB are all parallel. The clean slab was relaxed in each semilocal method, also from one random shake, which found nothing lower by over 0.02 eV.", "method": {"rev-vdW-DF2": "Plane-wave PAW in the DFT code, with a cutoff of 510 eV (the middle of a smooth one), 3 × 3 k-points centred on Γ, Gaussian smearing of 0.15 eV extrapolated to zero, and a dipole correction. Spin is collinear, with a free moment. Each site and saddle is converged to 0.03 eV/Å on DFT's own forces, and each saddle's DFT curvature along its path is negative or nearly zero, unless a doubt says otherwise. Forces had an SCF tolerance of 1e-6 eV an atom, which is looser than the default. Each energy had the default, and the program's search for lower electronic states. In a magnetic slab that search keeps the order of the slab's moments.", "r²SCAN+rVV10": "Converged in the same way in the same cell, with a cutoff of 570 eV. rev-vdW-DF2's points didn't give its barriers, so it had a search of its own, from those paths.", "RPBE": "Converged in the same way in the same cell, with a cutoff of 510 eV. Its points began at rev-vdW-DF2's, and it had no search of its own for other sites or paths.", "search": "The learned potential PET-MAD-S v1.6.0, corrected to this case's 79 rev-vdW-DF2 points, proposed the structures. From 11 unlike places it found 6 sites and traced 16 paths between sites. Exchange with the surface's atoms isn't covered. Every energy here is DFT's, but which sites a saddle joins, and the stability of each point in other directions, rest on that corrected potential.", "left_out": "The energies have no zero-point or thermal part, and no spin–orbit coupling. The cell is neutral, and the surface has no defects but those named."}, "known_errors": ["Against 87 measured barriers on flat faces, mostly of metals, r²SCAN+rVV10's median error is 26% (0.08 eV), more often too high than too low, which misses our mark of 20%. Between cases that share an adatom or a substrate and differ by over 0.1 eV, it has the right order in 169 of 186 pairs, with a mean error of 47% of the mean difference. The measurements have errors too, and those of different laboratories sometimes differ severalfold. Only 9 of them aren't on metals (Ge(001), Si(001), TiO2(110), graphene), and there the median error is 31% (0.09 eV), or 26% in PBEsol.", "Against 26 measured adsorption energies of metal atoms, nearly all on metals, r²SCAN+rVV10's median error is 26% (0.53 eV; always guessing the measured median gives 15%), and it binds too strongly in 21. That misses our mark of 10%.", "A harder search from other starts, begun on another potential, was made for 19 random cases of this sort (4 slower ones, on the less symmetric faces above all, had not ended, and may do worse). It changed 1 of 18 barriers by over 0.03 eV (+0.12 eV), and 3 more had a value in only one of the searches. Rearranged structures are only met by chance, and it met one over 0.1 eV below the usual search's lowest in 4 of those cases. In one its lowest site was 0.1 eV (3%) lower.", "Thicker or wider slabs of this sort weren't tried with an adatom."], "meanings": "An adsorption energy is from the clean slab and the free atom, and is negative where the atom binds. A barrier for hopping is the highest saddle on the lowest route that was found from the adatom's lowest site to a copy of it, less that site's energy. A structure counts as rearranged, and not as a site, if an atom of the slab has left its place, or if the adatom lies over 2 Å below where it would touch the slab from above (by covalent radii).", "doubts": ["Some of these results are doubtful; see the notes after them."], "energies_eV": {"adsorption energy": {"rev-vdW-DF2": -3.536, "r²SCAN+rVV10": -3.47, "RPBE": -2.617}}, "not_found": ["The barrier for hopping in the easiest direction isn't given, as the searches disagree on the route. rev-vdW-DF2's has its top at 0.83 eV, and at 0.85 in r²SCAN+rVV10, whose own search found another at 0.72. Which of them is right wasn't settled.", "Nor is the barrier for hopping in any other direction."], "agreement_between_methods": ["The adsorption energy spans 0.919 eV among these 3 methods, or 29% of their mean size.", "They agree on the sign of each energy that more than one of them gives."], "sites_and_saddles_in_rev-vdW-DF2": {"lowest site": {"nearest_neighbours_A": "1 O at 1.94, 1 Ru at 2.51", "height_over_the_clean_slab's_outermost_atom_A": 1.08, "most_displaced_atom_of_the_slab": "O, by 0.33 Å", "adatom's_Bader_charge_e": 0.17, "adatom's_Hirshfeld_moment_muB_along_the_top_layer's": -0.02, "change_in_the_work_function_eV": -0.15, "atoms_around_the_adatom_A": "Pt 0.00 0.00 0.00; O -0.98 -1.45 -0.85; Ru 0.60 0.89 -2.27; O 1.26 -0.97 -2.41; O -1.37 0.81 -2.41; Ru 0.13 -2.53 -2.20; Ru -2.40 -0.82 -2.20; O 2.58 1.03 -2.18; O 0.00 2.77 -2.18; O -3.68 0.07 -1.14; O 1.43 -3.39 -1.14; O -1.16 -1.71 -3.52; Ru 3.20 -0.82 -2.44; Ru -1.95 2.67 -2.44"}, "saddle of the hop in the easiest direction, whose barrier isn't given": {"energy_over_the_lowest_site_eV": 0.831, "nearest_neighbours_A": "1 Ru at 2.32", "height_over_the_clean_slab's_outermost_atom_A": 1.2, "most_displaced_atom_of_the_slab": "Ru, by 0.20 Å", "adatom's_Bader_charge_e": -0.12, "adatom's_Hirshfeld_moment_muB_along_the_top_layer's": -0.22, "change_in_the_work_function_eV": 0.01, "adatom's_rough_share_of_the_motion_along_the_path": 0.93, "atoms_around_the_adatom_A": "Pt 0.00 0.00 0.00; Ru 0.00 0.00 -2.32; O -0.62 1.88 -2.39; O -1.98 -0.12 -2.39; O 1.98 0.11 -2.39; O 0.62 -1.88 -2.39; O 1.74 2.56 -1.20; O -1.74 -2.57 -1.20; Ru -2.57 1.74 -2.55; Ru 2.57 -1.74 -2.55"}, "saddle of the hop in another direction, whose barrier isn't given": {"energy_over_the_lowest_site_eV": 0.896, "nearest_neighbours_A": "1 O at 2.35, 1 Ru at 2.54, 1 O at 2.56, 1 Ru at 2.59, 1 O at 2.77, 1 Ru at 2.87", "height_over_the_clean_slab's_outermost_atom_A": 0.65, "most_displaced_atom_of_the_slab": "O, by 0.73 Å", "adatom's_Bader_charge_e": 0.05, "adatom's_Hirshfeld_moment_muB_along_the_top_layer's": -0.04, "change_in_the_work_function_eV": -0.05, "adatom's_rough_share_of_the_motion_along_the_path": 0.86, "atoms_around_the_adatom_A": "Pt 0.00 0.00 0.00; O -2.13 -0.86 -0.50; Ru -0.26 1.63 -1.92; O 0.22 -0.24 -2.54; Ru -0.80 -1.71 -1.77; O 0.48 -2.65 -0.64; Ru 2.12 0.01 -1.93; O 1.67 1.90 -1.79; O -2.25 1.56 -1.86; Ru -3.36 -0.04 -1.74; O 2.79 -1.86 -1.84; O -2.17 -0.92 -3.08; O -0.91 3.50 -1.72; O 0.45 -2.71 -3.07"}, "other site 1": {"energy_over_the_lowest_site_eV": 0.43, "nearest_neighbours_A": "2 O at 1.91, 1 Ru at 2.40", "height_over_the_clean_slab's_outermost_atom_A": 0.67, "most_displaced_atom_of_the_slab": "O, by 0.70 Å", "adatom's_Bader_charge_e": 0.64, "adatom's_Hirshfeld_moment_muB_along_the_top_layer's": 0.01, "change_in_the_work_function_eV": -0.04, "atoms_around_the_adatom_A": "Pt 0.00 0.00 0.00; O -1.58 1.07 -0.07; O 1.58 -1.07 -0.07; Ru 0.00 0.00 -2.40; O 1.09 1.61 -2.15; O -1.09 -1.61 -2.15; Ru 2.56 -1.74 -1.58; Ru -2.56 1.74 -1.58; O 1.47 -1.00 -3.07; O -1.47 1.00 -3.07; Ru -0.48 -3.48 -2.01; Ru 3.06 1.74 -2.01; Ru -3.06 -1.74 -2.01; Ru 0.48 3.48 -2.01; O 1.47 -3.36 -1.75; O 3.67 -0.12 -1.75; O -3.67 0.12 -1.75; O -1.47 3.36 -1.75"}, "other site 2": {"energy_over_the_lowest_site_eV": 0.867, "nearest_neighbours_A": "1 O at 2.55, 1 Ru at 2.60, 2 Ru at 2.62", "height_over_the_clean_slab's_outermost_atom_A": 0.63, "most_displaced_atom_of_the_slab": "O, by 0.75 Å", "adatom's_Bader_charge_e": -0.02, "adatom's_Hirshfeld_moment_muB_along_the_top_layer's": -0.04, "change_in_the_work_function_eV": -0.02, "atoms_around_the_adatom_A": "Pt 0.00 0.00 0.00; O -0.10 -0.15 -2.54; Ru -1.09 -1.61 -1.72; Ru -0.55 1.72 -1.90; Ru 1.80 0.12 -1.90; O -2.47 -0.80 -0.56; O 0.17 -2.60 -0.56; O 1.37 2.02 -1.80; O -2.55 1.64 -1.83; O 2.47 -1.76 -1.83; O -2.48 -0.84 -3.05; O 0.14 -2.62 -3.05; Ru -3.69 0.05 -1.74; Ru 1.42 -3.41 -1.74; O -1.21 3.59 -1.69; O 3.79 0.20 -1.69"}}, "in_the_other_searches": {"r²SCAN+rVV10": {"lowest site": {"nearest_neighbours_A": "1 O at 1.93, 1 Ru at 2.49", "size_of_the_adatom's_moment_muB": 0.21}, "saddle of the easiest hop": {"nearest_neighbours_A": "1 O at 2.03, 1 O at 2.40, 1 Ru at 2.55, 1 Ru at 2.99", "size_of_the_adatom's_moment_muB": 0.07}}}, "clean_surface": {"work_function_eV": {"rev-vdW-DF2": 5.67, "r²SCAN+rVV10": 5.67, "RPBE": 5.34}, "top_layer's_d_band_centre_from_the_Fermi_level_eV": {"rev-vdW-DF2": {"Ru": -1.2}}, "largest_Hirshfeld_moment_of_an_atom_muB": {"rev-vdW-DF2": 0.47, "r²SCAN+rVV10": 1.47, "RPBE": 0.63}}, "free_atom": {"moment_muB": {"rev-vdW-DF2": 2.0, "r²SCAN+rVV10": 2.0, "RPBE": 2.0}, "has_fractional_occupations_in": ["rev-vdW-DF2"]}, "notes_on_the_results": {"doubts": ["The search in rev-vdW-DF2 ended with a site or path that DFT hadn't converged and that might change a barrier."]}, "run_times": ["r²SCAN+rVV10 relaxation of a clean slab (108 atoms): 1,003 s on 16 vCPUs (AMD EPYC).", "rev-vdW-DF2 relaxation of a clean slab, 2 runs (108 atoms): 111 to 1,212 s each on 16 vCPUs (AMD EPYC).", "search for sites and paths on the learned potential PET-MAD-S v1.6.0 (109 atoms): 1,878 s on 8 vCPUs (Intel Xeon).", "rev-vdW-DF2 single points that steer the search in the DFT code, 9 runs (109 atoms): 265 to 1,581 s each on 16 vCPUs (AMD EPYC, AMD EPYC 9755, Intel Xeon).", "search for sites and paths on the learned potential PET-MAD-S v1.6.0, corrected to the DFT points so far, 12 runs (109 atoms): 1,820 to 9,868 s each on 8 vCPUs (AMD EPYC, Intel Xeon).", "rev-vdW-DF2 points that settle a minimum, and its search for lower states, in the DFT code, 3 runs (109 atoms): 1,010 to 3,675 s each on 16 vCPUs (AMD EPYC, Intel Xeon).", "rev-vdW-DF2 points that settle a saddle, and its search for lower states, in the DFT code, 5 runs (109 atoms): 1,264 to 3,468 s each on 16 vCPUs (AMD EPYC, Intel Xeon).", "rev-vdW-DF2 single points that steer the search in the DFT code, 2 runs (109 atoms): 23 s each on one H100.", "rev-vdW-DF2 points that settle a saddle, and its search for lower states, in the DFT code, 2 runs (109 atoms): 83 to 163 s each on one H100.", "rev-vdW-DF2 single point of a clean slab, with the search for lower states, in the DFT code (108 atoms): 572 s on 16 vCPUs (AMD EPYC).", "rev-vdW-DF2 states of a free atom in the DFT code (1 atoms): 52 s on 8 vCPUs (AMD EPYC).", "rev-vdW-DF2 single points for the adatom's vibrations in the DFT code, 3 runs (109 atoms): 39 to 47 s each on one H100.", "r²SCAN+rVV10 single point of a clean slab, with the search for lower states, in the DFT code (108 atoms): 760 s on 16 vCPUs (AMD EPYC).", "r²SCAN+rVV10 states of a free atom in the DFT code (1 atoms): 323 s on 8 vCPUs (AMD EPYC).", "r²SCAN+rVV10 points that settle a minimum, and its search for lower states, in the DFT code (109 atoms): 97 s on one H100.", "r²SCAN+rVV10 points that settle a saddle, and its search for lower states, in the DFT code, 9 runs (109 atoms): 71 to 986 s each on one H100.", "r²SCAN+rVV10 single points that steer the search in the DFT code, 8 runs (109 atoms): 22 to 44 s each on one H100.", "RPBE relaxation of a clean slab, 2 runs (108 atoms): 69 to 677 s each on 16 vCPUs (AMD EPYC, Intel Xeon).", "RPBE single point of a clean slab, with the search for lower states, in the DFT code (108 atoms): 372 s on 16 vCPUs (AMD EPYC).", "RPBE states of a free atom in the DFT code (1 atoms): 31 s on 8 vCPUs (AMD EPYC).", "RPBE points that settle a minimum, and its search for lower states, in the DFT code (109 atoms): 69 s on one H100.", "RPBE points that settle a saddle, and its search for lower states, in the DFT code, 4 runs (109 atoms): 62 to 251 s each on one H100."]}